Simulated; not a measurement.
{"formula": "La3NiAg", "space_group": "C2/m", "property": "relaxed structure and formation energy", "method": {"name": "r²SCAN", "program": "dft", "known_error": "On alloys and other crystals with few anions or none in our tests, it missed measured formation enthalpies by 0.05 eV per atom and volumes by 1.5% on average. Its competing phases and elements may have used any of our builds. Put on one zero, their energies agreed within 0.13 meV per atom in nine of ten, but about one magnetic run in fifty ended in another state."}, "notes": ["A learned potential took the relaxation's first steps, and DFT finished it. No distortion of lower symmetry was looked for, except any that an order of spins or orbitals brings, so the crystal may be unstable against one.", "The hull is built from a list of measured and predicted phases of these elements, in the same method. Most of those were relaxed by a learned potential and then loosely by DFT, which in a few left the potential's cell as it was.", "In our tests the cohesive energies of 22 transition metals missed by 0.4 eV per atom on average, and a compound carries its elements' errors in proportion.", "The states at the Fermi level are averaged over about 0.1 eV.", "A label such as La1 counts that element's sites, in the structure's order.", "The formation energy is relative to double hcp La, ferromagnetic fcc Ni and fcc Ag.", "Our list of phases has no other structure of this formula, so none was compared.", "r²SCAN can give a metal moments that are too large, or that the real one lacks, and can choose the wrong order."], "values": {"formation_energy_eV_per_atom": -0.223, "energy_above_hull_meV_per_atom": 14, "cohesive_energy_eV_per_atom": 4.09, "band_gap_eV": 0.0, "states_at_fermi_level_per_eV_per_atom": 0.81, "unenhanced_sommerfeld_coefficient_mJ_per_K2_per_mol_of_atoms": 1.92, "density_g_per_cm3": 6.78, "volume_Å3_per_atom": 28.59, "magnetic_order": "ferromagnetic", "kind_of_order_is_decided_in_this_method": true, "net_moment_μB_per_formula_unit": 0.85, "dimensions_of_bonding": 3, "is_polar": false, "nearest_neighbours_Å": {"Ni–Ni": 2.61, "La–Ni": 2.76, "Ag–Ag": 3.1, "La–Ag": 3.13}, "neighbours": {"La1": "4 Ag (2 at 3.13 and 2 at 3.34 Å), 1 Ni at 3.52 Å and 9 La at 3.78 to 4.03 Å", "La2": "3 Ni (2 at 2.91 and 1 at 3.29 Å, the nearest two 87° apart), 3 Ag (2 at 3.31 and 1 at 3.87 Å) and 9 La at 3.66 to 4.00 Å", "La3": "3 Ni (2 at 2.76 and 1 at 2.92 Å), 1 Ag at 3.29 Å and 10 La at 3.66 to 4.00 Å", "Ni": "2 Ni at 2.61 Å and 7 La (5 at 2.76 to 2.92 and 2 at 3.29 to 3.52 Å)", "Ag": "1 Ag at 3.10 Å and 8 La (7 at 3.13 to 3.34 and 1 at 3.87 Å)"}, "lowest_mixture_of_other_formulas": [{"formula": "La12Ni6Ag", "space_group": "Im-3", "share_of_atoms": 0.422, "formation_energy_eV_per_atom": -0.23, "structure_is_from": "Alexandria"}, {"formula": "LaAg", "space_group": "Pnma", "share_of_atoms": 0.356, "formation_energy_eV_per_atom": -0.268, "structure_is_by_analogy": true}, {"formula": "La7Ni3", "space_group": "P6_3mc", "share_of_atoms": 0.222, "formation_energy_eV_per_atom": -0.2, "structure_is_from": "the Materials Project"}], "energy_above_that_mixture_meV_per_atom": 14}, "structure": {"cell": {"a": 16.497, "b": 4.003, "c": 8.704, "beta": 95.84}, "sites": [["La", "4i", 0.0566, 0, 0.3054], ["La", "4i", 0.2427, 0, 0.6964], ["La", "4i", 0.3909, 0, 0.039], ["Ni", "4i", 0.216, 0, 0.0657], ["Ag", "4i", 0.4118, 0, 0.4186]], "relaxed_in": "r²SCAN", "before_relaxation": {"source": "a calculated one from the Alexandria database", "space_group": "C2/m", "cell": {"a": 16.377, "b": 4.024, "c": 8.649, "beta": 93.68}, "sites": [["La", "4i", 0.0513, 0, 0.2964], ["La", "4i", 0.2441, 0, 0.7015], ["La", "4i", 0.3943, 0, 0.042], ["Ni", "4i", 0.2133, 0, 0.0709], ["Ag", "4i", 0.4074, 0, 0.427]]}}, "run_times": {"relaxation_and_ground_state": ["The learned potential PET-OMat, first guess at the structure, which DFT may not use (10 atoms): 9 s on 4 vCPUs (Intel Xeon).", "r²SCAN single point, 2 runs (10 atoms): 20 s (144 k-points, light settings) and 29 s (36 k-points, spin-polarised) on 4 vCPUs (AMD EPYC).", "r²SCAN single point, 19 runs (spin-polarised): from 22 s (10 atoms, 160 k-points, light settings) to 3.0 min (20 atoms, 72 k-points, light settings) on 16 vCPUs, summing to 20 min.", "r²SCAN relaxation (10 atoms, 150 k-points, spin-polarised, 7 steps): 61 s on 16 vCPUs (AMD EPYC).", "r²SCAN single point with band energies (10 atoms, 360 k-points, bands at 233 k-points, spin-polarised): 96 s on 16 vCPUs (AMD EPYC).", "Together these used 6.2 vCPU-hours."]}}